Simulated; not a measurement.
{"title": "N₂O inserting O into the Ge–Ge back bond of (*Ge)(*GeH)₂GeH, on Ge(110), with one H on each top Ge atom", "sort": "insertion into a back bond", "process": "chemical etching, by neutral molecules or atoms in a vacuum, with no ions, light or solvent", "equation": "(*Ge)(*GeH)₂GeH + N₂O(g) → (*GeH)₂GeH–O–*Ge + N₂(g)", "notation": "A star marks an atom that is bound to the rest of the solid, a dot a dangling bond, and (g) one molecule or atom in the gas.", "surface": "Ge(110), with one H on each top Ge atom.", "molecules": ["N₂O, nitrous oxide"], "series": [{"series": "An insertion into one of a surface atom's bonds (the surface: Ge(110), with one H on each top Ge atom; the site: 1; the bond: to *Ge (a back bond); the atom's end groups: H; the atom's bonds to the solid: 3)", "what_changes": "the etchant", "here": "N₂O"}, {"series": "An insertion into one of a surface atom's bonds (the etchant: N₂O; the surface: Ge(110), with one H on each top Ge atom; the site: 1; the atom's end groups: H; the atom's bonds to the solid: 3; the kind of bond: one to the solid)", "what_changes": "the bond", "here": "to *Ge (a back bond)"}, {"series": "An insertion into one of a surface atom's bonds (the etchant: N₂O; the atom's end groups: H; the atom's bonds to the solid: 3; the kind of bond: one to the solid)", "what_changes": "the surface and its site, and where an atom has unlike bonds the one that breaks", "here": "Ge(110), with one H on each top Ge atom; site 1; (*Ge)(*GeH)₂GeH; bond to *Ge (a back bond)"}], "method": {"slab": "The slab was cut from the bulk crystal, with 5 atomic layers and an H-capped back. The lowest layer and its H are held. For this record DFT relaxed all but the 24 held atoms of the slab's 84 (Ge₆₀H₂₄), in a periodic cell of 12.00 by 11.31 Å at 90° (1.36 nm²) that is 27.5 Å high. The cell's sides and the held atoms' places were set beforehand, with our DFT code, another plane-wave PAW code.", "dft": "Plane-wave PAW DFT in VASP 6.6.1, with a cutoff of 500 eV, a 2×2 mesh of k-points shifted from Γ by 0.5 and 0.5 of a step, Gaussian smearing of 0.01 eV and a dipole correction. Each gas is one molecule in a box, at the same cutoff. The PAW datasets are VASP's Ge_GW, Ge_d, H_GW, N_GW_new and O_GW_new, whose projectors are applied in real space on slabs. Of an element's two, the one with the d shell as valence is for its atoms in the bonds that the search named, those that leave, those bound to N, O or F before the step, and a gas's. Structures were converged on r²SCAN+rVV10's own forces, to 0.045 eV/Å unless a doubt says otherwise, by our optimiser, in which a learned potential only chooses the next point. Each energy is then a single point from a fresh start, with its total moment held at a whole number. Where a closed shell on a slab had orbitals that polarise easily, or a narrow gap, a start with opposed moments was tried too, and a triplet if that won, if the gap was narrow or, in r²SCAN+rVV10, if one atom had filled and empty levels close together. A molecule with a small gap was tried at other total moments. Other methods began from r²SCAN+rVV10's moments, and on a slab kept an open shell's total. The lowest state is given, and that search can miss a lower one. The values in HSE06-D3(BJ), rev-vdW-DF2 and RPBE are such single points on r²SCAN+rVV10's structures, and not those methods' own minima or saddles. RPBE has no dispersion term, so can put a state that dispersion binds, as it does a large adsorbed molecule, far too high. Short launches in RPBE start each run, seed its spins, and print the charges of r²SCAN+rVV10's orbitals, which they then hold still. Their energies and forces, of which VASP can warn, aren't used. HSE06's exact exchange is on VASP's coarser grid (PRECFOCK = Fast), which by an estimate puts about 1% of such cases off by 0.02 to 0.05 eV, or over 10% of a small value.", "search": "Paths were searched with the potential PET-MAD (PET-MAD-S 1.6, learned from r²SCAN without spin), with D3(BJ) added. From 1 choice of reacting atoms it relaxed 363 poses with the bonds half made, tried to climb from 43 of them to saddles, and drove the bonds from 78 other starts, and found 2 paths, repeats included. One of the lowest paths was then tried in DFT. Each saddle has a negative curvature in DFT, and was followed down on both sides. A lower path, or another reaction altogether, may exist. Any barrier between the gas and the path's start wasn't searched for in DFT. Beside those counts, a second search from 32 new starts, with another learned potential, offered DFT no further path. The lowest product was also sought by a second search, from new starts.", "clusters": "A value “on a cluster” is the slab's in HSE06-D3(BJ), plus the named method's less HSE06-D3(BJ)'s on H16Ge7N2O, which is cut from each structure around the reacting atoms, with H on its 13 cut bonds. A gas is its own cluster. Those runs are PySCF's, all-electron and scalar-relativistic (X2C), with density fitting and no counterpoise correction. The functionals are in x2c-TZVPPall with added diffuse functions, and the VV10 and rVV10 terms are evaluated on densities that were converged without them. Whatever the cluster leaves out, such as most of a molecule's binding by dispersion, stays the hybrid's. As a test of the cut, the change from r²SCAN+rVV10 to HSE06-D3(BJ) in the barrier differs by 0.05 eV between cluster and slab, or 2% of that value. In six steps of deposition, ωB97M-V's values on a cluster lay a mean 0.07 eV (6%) from its values on the whole slab in our DFT code, mostly binding more, and 0.19 eV (25%) for one adsorption.", "zero_point_terms": "They are harmonic, from the vibrations of 13 atoms at and around the reacting bonds, with all the others held. DFT's are from central differences of 0.03 Å, which soften the turning of an X–H, so that a free H₂'s or HF's reads up to about 200i cm⁻¹. "}, "known_errors": ["Where 17 saddles from the same search were set against experiments, mostly for small molecules on silicon and metals, r²SCAN+rVV10's energy from the gas was off by 0.38 eV on average (70% of their mean size), and too low in 16. Against seven measured activation energies of eliminations from silanes, halodisilanes and germanes in the gas, r²SCAN+rVV10 with zero-point terms was off by 0.18 eV on average (8%), and missed our mark on the changes between like reactions (0.28 eV off, or about 100% of their mean size). On those molecules ωB97M-V (7%) and CCSD(T) (5%) met our marks. These checks, and any counts of repeated searches, are from calculations in our DFT code, another code. The quickest 26 of 28 steps that were searched afresh in both codes had the same sort of outcome, though in one a search found only a part of the path. Their r²SCAN+rVV10 barriers and other energies differed by a mean 0.018 eV (under 2%), and by at most 0.05 eV but for two reaction energies (0.13 and 0.28 eV), whose searches probably found different products. The other 2 weren't compared.", "In a random 44 steps with a whole barrier, a harder search from another seed moved that by a mean 0.04 eV (3%), and lowered no highest saddle by over 0.05 eV, but in two it found only a barrier 0.3 or 0.5 eV (5 or 48%) higher. Of eight with a partial or stray path, it lowered one by 1.05 eV (75% of those barriers' mean). Of 11 with no barrier, it gave a saddle in one. ", "Energies are electronic ones, extrapolated to no smearing, with no zero-point, thermal or entropy terms and no spin–orbit coupling. They hold for this slab and coverage, and the slab's size wasn't varied for this case."], "reacting_bonds": {"mechanism_searched": "The bond parts, and O bridges its two atoms.", "site_and_mechanism": "directly", "bonds_to_form": ["Ge49–O87", "Ge45–O87"], "bonds_to_break": ["Ge49–Ge45", "O87–N86"]}, "outcome": "One saddle was found on the path.", "values": [{"quantity": "barrier", "definition": "The energy of the saddle less that of the adsorbed complex. The path itself starts 0.05 eV above the latter, and no barrier between those two was calculated.", "eV": {"r²SCAN+rVV10": 2.3, "HSE06-D3(BJ)": 2.58, "rev-vdW-DF2": 2.1, "RPBE": 2.56, "ωB97M-V on a cluster": 2.68}, "agreement": "The slab's 3 methods with dispersion span 0.48 eV, or 21% of r²SCAN+rVV10's value.", "zero_point_term_to_add_eV": {"r²SCAN+rVV10": -0.09}}, {"quantity": "saddle's energy from the gas", "definition": "The energy of the saddle less that of the reactants apart. It's negative where the saddle lies below the gas's level.", "eV": {"r²SCAN+rVV10": 2.16, "HSE06-D3(BJ)": 2.43, "rev-vdW-DF2": 1.97, "RPBE": 2.6, "ωB97M-V on a cluster": 2.55}, "agreement": "The slab's 3 methods with dispersion agree on the sign, and span 0.46 eV, or 21% of r²SCAN+rVV10's value. RPBE, without dispersion, has the same sign as r²SCAN+rVV10.", "zero_point_term_to_add_eV": {"r²SCAN+rVV10": -0.08}}, {"quantity": "reverse barrier", "definition": "The energy of the saddle less that of the path's end.", "eV": {"r²SCAN+rVV10": 4.63, "HSE06-D3(BJ)": 4.9, "rev-vdW-DF2": 4.24, "RPBE": 4.53, "ωB97M-V on a cluster": 5.61}, "agreement": "The slab's 3 methods with dispersion span 0.66 eV, or 14% of r²SCAN+rVV10's value.", "zero_point_term_to_add_eV": {"r²SCAN+rVV10": -0.03}}, {"quantity": "largest rise", "definition": "Each method's own largest rise from one state to a later one, between the reactants and the products, among the states that it calculated. In r²SCAN+rVV10 it's from the adsorbed complex to the saddle.", "eV": {"r²SCAN+rVV10": 2.3, "HSE06-D3(BJ)": 2.58, "rev-vdW-DF2": 2.1, "RPBE": 2.6, "ωB97M-V on a cluster": 2.68}, "agreement": "The slab's 3 methods with dispersion span 0.48 eV, or 21% of r²SCAN+rVV10's value.", "zero_point_term_to_add_eV": {"r²SCAN+rVV10": -0.09}}, {"quantity": "adsorption energy", "definition": "The energy of the adsorbed complex less that of the reactants apart. It's negative where the gas binds, before it reacts. Only places near the reacting sites were searched.", "eV": {"r²SCAN+rVV10": -0.14, "HSE06-D3(BJ)": -0.14, "rev-vdW-DF2": -0.14, "RPBE": 0.05, "ωB97M-V on a cluster": -0.13}, "agreement": "The slab's 3 methods with dispersion agree on the sign, and span 0.00 eV, or 0% of r²SCAN+rVV10's value. RPBE, without dispersion, has the opposite sign to r²SCAN+rVV10.", "zero_point_term_to_add_eV": {"r²SCAN+rVV10": 0.01}}, {"quantity": "reaction energy", "definition": "The energy of the products apart less that of the reactants apart. It's negative where the step releases energy. The surface after was relaxed from this path's end, and may not be in its lowest form.", "eV": {"r²SCAN+rVV10": -2.39, "HSE06-D3(BJ)": -2.37, "rev-vdW-DF2": -2.2, "RPBE": -1.97, "ωB97M-V on a cluster": -2.98}, "agreement": "The slab's 3 methods with dispersion agree on the sign, and span 0.19 eV, or 8% of r²SCAN+rVV10's value. RPBE, without dispersion, has the same sign as r²SCAN+rVV10.", "zero_point_term_to_add_eV": {"r²SCAN+rVV10": -0.06}}, {"quantity": "reaction energy before anything leaves", "definition": "The energy of the path's end less that of the reactants apart.", "eV": {"r²SCAN+rVV10": -2.47, "HSE06-D3(BJ)": -2.47, "rev-vdW-DF2": -2.28, "RPBE": -1.92, "ωB97M-V on a cluster": -3.07}, "agreement": "The slab's 3 methods with dispersion agree on the sign, and span 0.19 eV, or 8% of r²SCAN+rVV10's value. RPBE, without dispersion, has the same sign as r²SCAN+rVV10.", "zero_point_term_to_add_eV": {"r²SCAN+rVV10": -0.05}}, {"quantity": "desorption energy of what leaves", "definition": "The energy of the products apart less that of the path's end. It includes the surface's relaxation afterwards, and no barrier to it was searched for.", "eV": {"r²SCAN+rVV10": 0.07, "HSE06-D3(BJ)": 0.1, "rev-vdW-DF2": 0.08, "RPBE": -0.05, "ωB97M-V on a cluster": 0.09}, "agreement": "The slab's 3 methods with dispersion agree on the sign, and span 0.03 eV. RPBE, without dispersion, has the opposite sign to r²SCAN+rVV10.", "zero_point_term_to_add_eV": {"r²SCAN+rVV10": 0.0}}], "rate_constants": {"about": "log₁₀ of rates in s⁻¹ over one saddle at one site, by harmonic transition-state theory. Each takes its method's energies, and r²SCAN+rVV10's quantum vibrations of the atoms that the zero-point terms cover, with those under 50 cm⁻¹ raised to that. The spread is that of the methods with dispersion. It isn't the whole error, since tunnelling, other paths, anharmonic motion and the other atoms' entropy are left out. None is given where a barrier is too low for the theory, or from a molecule that the method binds by under 3kT. They haven't been checked against measurements, and aren't rates of growth or etching.", "tables": [{"of": "From the gas over the saddle. It's for a free site and an ideal gas at 1 Torr, and holds while adsorbed molecules mostly desorb again. None is given where they would mostly fill the site.", "rates": [{"celsius": 25, "log10_per_second": {"r²SCAN+rVV10": -32.5, "HSE06-D3(BJ)": -37.1, "rev-vdW-DF2": -29.2, "RPBE": -40.0, "ωB97M-V on a cluster": -39.0}, "spread_in_decades": 9.8}, {"celsius": 250, "log10_per_second": {"r²SCAN+rVV10": -17.0, "HSE06-D3(BJ)": -19.6, "rev-vdW-DF2": -15.1, "RPBE": -21.3, "ωB97M-V on a cluster": -20.7}, "spread_in_decades": 5.6}, {"celsius": 600, "log10_per_second": {"r²SCAN+rVV10": -8.6, "HSE06-D3(BJ)": -10.1, "rev-vdW-DF2": -7.4, "RPBE": -11.1, "ωB97M-V on a cluster": -10.8}, "spread_in_decades": 3.4}]}, {"of": "From the adsorbed complex over the saddle. The molecule can desorb instead, so this doesn't rank gases by how readily they react.", "rates": [{"celsius": 25, "log10_per_second": {"r²SCAN+rVV10": -25.2, "HSE06-D3(BJ)": -30.0, "rev-vdW-DF2": -21.9, "RPBE": null, "ωB97M-V on a cluster": -31.6}, "spread_in_decades": 9.7}, {"celsius": 250, "log10_per_second": {"r²SCAN+rVV10": null, "HSE06-D3(BJ)": -11.8, "rev-vdW-DF2": null, "RPBE": null, "ωB97M-V on a cluster": null}}]}, {"of": "Backwards from the path's end over the saddle. The molecule can desorb instead, so this doesn't rank gases by how readily they react.", "rates": [{"celsius": 25, "log10_per_second": {"r²SCAN+rVV10": null, "HSE06-D3(BJ)": -70.8, "rev-vdW-DF2": null, "RPBE": null, "ωB97M-V on a cluster": -82.7}}]}]}, "notes": ["A separate search over sites and conformers found no product of this equation alone that lies more than 0.05 eV below this path's."], "states": {"about": "All of these are r²SCAN+rVV10's, unless a key names another method. An atom's number is its place in the cell, and a bonded neighbour is any atom within about 1.3 times the sum of the covalent radii, which at a saddle can be a mere contact. Energies count from the surface before the step, with any arriving gas far away. An imaginary wavenumber is from DFT's curvature along a direction that the optimiser's model gave, so its size is roughly a lower limit. Stiff vibrations are the harmonic ones above 1300 cm⁻¹, of the atoms around the reacting bonds alone. A slab's gap and edges are those of the whole thin slab at its k-points, surface states and underside included, so they aren't the material's own. Those points omit Γ, so they can overstate even the slab's gap, and serve only to compare states. Where a molecule has no bound empty level, its LUMO is a state of its box. The dipole is the whole cell's, and is positive where its positive end is on top. Bader's charges are left out where their basins were doubtful, and on a slab with covalent bonds between like atoms, where their signs can mislead. Hirshfeld's are on another scale, and are usually several times smaller. ", "in_order": [{"state": "the surface before the step", "is": "a minimum", "lengths_Å": {"Ge49–Ge45": 2.44}, "stiff_vibrations_per_cm": [2041, 2062, 2066], "bonded_neighbours_Å": {"Ge45": "Ge49 2.44, Ge28 2.45, Ge37 2.45, Ge39 2.45", "Ge49": "H73 1.54, Ge55 2.43, Ge57 2.43, Ge45 2.44"}, "hirshfeld_charges_e": {"Ge45": 0.0, "Ge49": 0.06}, "gap_eV": {"r²SCAN+rVV10": 2.13, "HSE06-D3(BJ)": 2.47}, "band_edges_from_the_vacuum_eV": {"r²SCAN+rVV10": {"highest_filled": -4.97, "lowest_empty": -2.84}, "HSE06-D3(BJ)": {"highest_filled": -5.15, "lowest_empty": -2.68}}, "dipole_e_Å": -0.01}, {"state": "the arriving gas", "is": "a molecule of N₂O", "lengths_Å": {"O87–N86": 1.18}, "stiff_vibrations_per_cm": [1353, 2378], "bonded_neighbours_Å": {"N86": "N85 1.13, O87 1.18", "O87": "N86 1.18"}, "hirshfeld_charges_e": {"N86": 0.21, "O87": -0.12}, "homo_lumo_gap_eV": {"r²SCAN+rVV10": 7.38, "HSE06-D3(BJ)": 8.59}}, {"state": "the adsorbed complex", "is": "a minimum off the path, the lowest that was found with the gas whole, which may lie at another site", "energy_eV": -0.14, "lengths_Å": {"O87–N86": 1.18, "N86–H82": 2.72, "O87–Ge50": 3.64}, "stiff_vibrations_per_cm": [1349, 2040, 2061, 2065, 2371], "bonded_neighbours_Å": {"Ge50": "H74 1.55, Ge56 2.43, Ge58 2.43, Ge46 2.44", "H82": "Ge58 1.55", "N86": "N85 1.13, O87 1.18", "O87": "N86 1.18"}, "hirshfeld_charges_e": {"Ge50": 0.06, "H82": -0.07, "N86": 0.21, "O87": -0.1}, "gap_eV": {"r²SCAN+rVV10": 2.13, "HSE06-D3(BJ)": 2.47}, "dipole_e_Å": 0.01}, {"state": "the path's start", "is": "a minimum", "energy_eV": -0.08, "lengths_Å": {"Ge49–O87": 5.37, "Ge45–O87": 5.99, "Ge49–Ge45": 2.44, "O87–N86": 1.18}}, {"state": "the saddle", "is": "a saddle", "energy_eV": 2.16, "lengths_Å": {"Ge49–O87": 2.05, "Ge45–O87": 2.72, "Ge49–Ge45": 2.72, "O87–N86": 1.33}, "angles_deg": {"Ge45–Ge49–O87": 68, "N86–O87–Ge49": 114, "Ge49–Ge45–O87": 44, "N86–O87–Ge45": 177}, "imaginary_wavenumber_per_cm": 575, "stiff_vibrations_per_cm": [1762, 2051, 2053, 2087], "bonded_neighbours_Å": {"Ge45": "Ge39 2.46, Ge37 2.46, Ge28 2.47, Ge49 2.72", "Ge49": "H73 1.60, O87 2.05, Ge55 2.44, Ge57 2.44, Ge45 2.72", "N86": "N85 1.13, O87 1.33", "O87": "N86 1.33, Ge49 2.05"}, "hirshfeld_charges_e": {"Ge45": -0.01, "Ge49": 0.13, "N86": 0.15, "O87": -0.11}, "gap_eV": {"r²SCAN+rVV10": 0.54, "HSE06-D3(BJ)": 0.87}, "dipole_e_Å": -0.04}, {"state": "the path's end", "is": "a minimum", "energy_eV": -2.47, "lengths_Å": {"Ge49–O87": 1.78, "Ge45–O87": 1.8, "Ge49–Ge45": 3.33, "O87–N86": 4.33}, "stiff_vibrations_per_cm": [2056, 2069, 2072, 2477], "bonded_neighbours_Å": {"Ge45": "O87 1.80, Ge37 2.43, Ge39 2.43, Ge28 2.48", "Ge49": "H73 1.54, O87 1.78, Ge57 2.43, Ge55 2.43", "N86": "N85 1.10", "O87": "Ge49 1.78, Ge45 1.80"}, "hirshfeld_charges_e": {"Ge45": 0.15, "Ge49": 0.22, "N86": 0.02, "O87": -0.33}, "gap_eV": {"r²SCAN+rVV10": 2.16, "HSE06-D3(BJ)": 2.51}, "dipole_e_Å": -0.02}, {"state": "the surface after the step", "is": "a minimum", "lengths_Å": {"Ge49–O87": 1.78, "Ge45–O87": 1.8, "Ge49–Ge45": 3.33}, "stiff_vibrations_per_cm": [2054, 2068, 2071], "bonded_neighbours_Å": {"Ge45": "O87 1.80, Ge39 2.43, Ge37 2.43, Ge28 2.48", "Ge49": "H73 1.54, O87 1.78, Ge57 2.43, Ge55 2.43", "O87": "Ge49 1.78, Ge45 1.80"}, "hirshfeld_charges_e": {"Ge45": 0.15, "Ge49": 0.23, "O87": -0.33}, "gap_eV": {"r²SCAN+rVV10": 2.16, "HSE06-D3(BJ)": 2.51}, "band_edges_from_the_vacuum_eV": {"r²SCAN+rVV10": {"highest_filled": -5.0, "lowest_empty": -2.84}, "HSE06-D3(BJ)": {"highest_filled": -5.16, "lowest_empty": -2.66}}, "dipole_e_Å": -0.03}, {"state": "the leaving gas", "is": "a molecule of N₂", "stiff_vibrations_per_cm": [2481], "bonded_neighbours_Å": {"N86": "N85 1.10"}, "hirshfeld_charges_e": {"N86": 0.0}, "homo_lumo_gap_eV": {"r²SCAN+rVV10": 9.07, "HSE06-D3(BJ)": 10.75}}]}, "structures": {"about": "Positions in Å of the reacting groups and the atoms that hold them, with the vacuum along +z. The minima and saddles are r²SCAN+rVV10's. The slab is periodic in its plane, so two bonded atoms may be printed a cell apart.", "the path's start": "Ge28 6.00 1.41 11.23; Ge37 4.00 -1.42 13.23; Ge39 8.00 -1.42 13.23; Ge45 6.00 -0.01 13.23; Ge49 6.00 1.41 15.21; Ge55 4.00 2.80 15.21; Ge57 8.00 2.80 15.21; H73 6.00 0.50 16.45; N85 6.34 -2.86 20.79; N86 6.19 -2.85 19.68; O87 6.04 -2.83 18.50", "the saddle": "Ge28 6.00 1.40 11.29; Ge37 4.04 -1.40 13.25; Ge39 7.97 -1.40 13.25; Ge45 6.00 0.08 13.38; Ge49 6.00 1.69 15.58; Ge55 3.90 2.88 15.20; Ge57 8.10 2.88 15.20; H73 6.00 1.78 17.17; N85 6.05 -1.36 18.16; N86 6.00 -0.54 17.38; O87 5.98 -0.30 16.07", "the path's end": "Ge28 6.00 1.44 11.29; Ge37 3.96 -1.48 13.18; Ge39 8.04 -1.48 13.19; Ge45 6.00 -0.16 13.19; Ge49 6.00 1.88 15.83; Ge55 3.91 2.99 15.28; Ge57 8.09 2.99 15.28; H73 6.00 1.41 17.29; N85 6.00 -2.93 18.91; N86 5.90 -1.87 18.64; O87 6.00 0.35 14.92"}, "run_times": ["search for the step's paths with the learned potential PET-MAD and D3(BJ), 2 runs (87 atoms): 4,880 to 14,014 s each on 16 vCPUs (AMD EPYC).", "starts for a second search with the learned potential PET-MAD and D3(BJ), 2 runs (87 atoms): 159 to 273 s each on 8 vCPUs (AMD EPYC, Intel Xeon).", "searches for saddles and their ends with a learned potential, and not DFT, 2 runs (87 atoms): 179 to 183 s each on one shared H100.", "search for the lowest product with the learned potential PET-MAD and D3(BJ) (87 atoms): 169 s on 16 vCPUs (AMD EPYC).", "first guesses at the step's saddles with the learned potential PET-MAD and D3(BJ) (87 atoms): 362 s on 16 vCPUs (AMD EPYC).", "relaxations with a learned potential, and not DFT (85 atoms): 14 s on one shared H100.", "checks of the proposed structures with the learned potential PET-MAD and D3(BJ) (87 atoms): 20 s on 8 vCPUs (Intel Xeon).", "single points of a molecule or a capped cluster in HSE06-D3(BJ), ωB97M-V, r²SCAN+rVV10, in a triple-zeta basis, in PySCF, 5 runs (23 to 26 atoms): 182 to 340 s each on 16 vCPUs (AMD EPYC).", "single points of a molecule or a capped cluster in HSE06-D3(BJ), ωB97M-V, r²SCAN+rVV10, in a triple-zeta basis, in PySCF, 2 runs (2 to 3 atoms): 9 to 18 s each on 8 vCPUs (AMD EPYC)."]}